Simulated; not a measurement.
{"formula": "Ta2FeSi2", "space_group": "C2/m", "property": "magnetic moments under pressure", "method": {"name": "r²SCAN, from cells of slightly less and more volume with the shape and atoms relaxed, at 0 K", "program": "dft", "known_error": "In our tests of r²SCAN on three strongly magnetic metals, the net moment's fall with pressure was within 12% of the measured one in two of them, but three times too small in YFe₂, and in 29 crystals whose d ln m/d ln V was 1 or more, another meta-GGA found no magnetic order in half, and typically differed by a factor of two in the rest."}, "notes": ["The values leave out spin–orbit coupling.", "The remaining notes are on the crystal's structure and ground state.", "r²SCAN puts the magnetic metals Cr, Fe and Co too low in energy beside many of their compounds, so one that has been made can seem unstable, most of all where that element is among its competing phases."], "caution": "The crystal's structure or ground state is in some doubt; see the notes after the results.", "structure": {"cell": {"a": 9.536, "b": 3.73, "c": 9.004, "beta": 118.88}, "sites": [["Ta", "4i", 0.0084, 0, 0.1768], ["Ta", "4i", 0.1899, 0, 0.6003], ["Fe", "4i", 0.2788, 0, 0.1259], ["Si", "4i", 0.3565, 0, 0.9273], ["Si", "4i", 0.4848, 0, 0.6225]], "relaxed_in": "r²SCAN", "starting_structure": "a calculated one from the Alexandria database"}, "values": {"log_moment_slope_with_log_volume": 12.1, "hydrostatic_bulk_modulus_GPa": 211}, "ground_state": {"method": "r²SCAN", "program": "dft", "energy_above_hull_meV_per_atom": 56, "magnetic_order": "antiferromagnetic"}, "notes_on_the_results": {"notes": ["With 2% less and more volume (steps of 0.02 in ln V), and the shape and atoms relaxed, in the same magnetic order, the pressure changes by +4.43 and −4.03 GPa, which is a bulk modulus of 211 GPa. Each 1% of volume changes a by 0.31%, b by 0.36% and c by 0.35%, and the angles too.", "The integral of the spin density's size, which is 0.21 μB per atom, changes by −26.38% when squeezed and by +21.90% when stretched, so d ln m/d ln V is 12.07.", "The remaining notes are on the crystal's structure and ground state.", "DFT often gives a metal weak moments that the real one lacks, so this one's may not be real."]}, "run_times": {"this_property": ["r²SCAN relaxation in a fixed cell, 8 runs (20 atoms, 320 k-points, spin-polarised): from 55 s (3 steps) to 96 s (5 steps) on 16 vCPUs (AMD EPYC), summing to 10 min."]}}